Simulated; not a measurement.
{"formula": "Cs2Si2Se5", "space_group": "C2/c", "property": "Bader charges", "method": {"name": "r²SCAN+rVV10, with Bader's analysis of the density", "program": "our DFT code", "known_error": "In our tests on over 100 crystals, our DFT code's and VASP's mean charges of an element differed by 0.01 e in the median, and by about 0.3 e at most, in perchlorates, where our DFT code's match a calculation with all the electrons."}, "notes": ["Sites are numbered by element in the order of the structure's list, and are given only where an element's atoms differ by 0.05 e or more.", "A Bader charge is not an oxidation state: in a salt it's usually smaller, and in an alloy it also counts how the atoms share the space.", "Our own script averages the atoms' charges, and gives any maximum of the density on a bond between two like atoms of a non-metal or metalloid to those atoms.", "The remaining notes are on the crystal's structure and ground state.", "The gap in r²SCAN+rVV10 is typically 20 to 30% too narrow, by our tests."], "structure": {"cell": {"a": 16.11, "b": 16.287, "c": 9.711, "beta": 107.66}, "sites": [["Cs", "8f", 0.135, 0.0704, 0.1424], ["Cs", "8f", 0.1517, 0.3638, 0.3802], ["Si", "8f", 0.0634, 0.2049, 0.6217], ["Si", "8f", 0.1059, 0.3682, 0.8994], ["Se", "4e", 0, 0.5494, 0.25], ["Se", "4e", 0, 0.8815, 0.25], ["Se", "8f", 0.0442, 0.2833, 0.0313], ["Se", "8f", 0.114, 0.1309, 0.4777], ["Se", "8f", 0.1715, 0.2842, 0.7698], ["Se", "8f", 0.2054, 0.4411, 0.0525]], "relaxed_in": "r²SCAN+rVV10", "starting_structure": "a calculated one from the Materials Project"}, "values": {"mean_charges_e": {"Cs": 0.82, "Si": 2.24, "Se": -1.22}, "charges_of_unlike_sites_e": {"Se1": -1.19, "Se2": -1.2, "Se3": -1.22, "Se4": -1.27, "Se5": -1.18, "Se6": -1.25}, "mean_basin_volumes_Å3": {"Cs": 39.5, "Si": 8.3, "Se": 41.5}}, "ground_state": {"method": "r²SCAN+rVV10", "program": "our DFT code", "energy_above_hull_meV_per_atom": 0, "magnetic_order": "none"}, "run_times": {"this_property": ["Our DFT code, r²SCAN+rVV10 single point with Bader charges (36 atoms, 36 k-points): 57 s on 16 vCPUs (AMD EPYC)."]}}